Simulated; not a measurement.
{"formula": "V12ZnGa3", "space_group": "Pmmm", "property": "relaxed structure and formation energy", "method": {"name": "r²SCAN", "program": "dft", "known_error": "On magnetic metals in our tests, it missed measured formation enthalpies by 0.08 eV per atom and volumes by 2% on average. Its competing phases and elements may have used any of our builds. Put on one zero, their energies agreed within 0.13 meV per atom in nine of ten, but about one magnetic run in fifty ended in another state."}, "notes": ["A learned potential took the relaxation's first steps, and DFT finished it. No distortion of lower symmetry was looked for, except any that an order of spins or orbitals brings, so the crystal may be unstable against one.", "The hull is built from a list of measured and predicted phases of these elements, in the same method. Most of those were relaxed by a learned potential and then loosely by DFT, which in a few left the potential's cell as it was.", "In our tests the cohesive energies of 22 transition metals missed by 0.4 eV per atom on average, and a compound carries its elements' errors in proportion.", "The states at the Fermi level are averaged over about 0.1 eV.", "A label such as V1 counts that element's sites, in the structure's order.", "The formation energy is relative to bcc V, hcp Zn and α-Ga.", "Our list of phases has no other structure of this formula, so none was compared.", "r²SCAN can give a metal moments that are too large, or that the real one lacks, and can choose the wrong order."], "structure": {"cell": {"a": 4.77, "b": 4.747, "c": 9.516}, "sites": [["V", "2m", 0, 0.2505, 0], ["V", "2n", 0, 0.2504, 0.5], ["V", "2s", 0.5, 0, 0.1233], ["V", "2s", 0.5, 0, 0.3731], ["V", "4x", 0.2507, 0.5, 0.2507], ["Zn", "1f", 0.5, 0.5, 0], ["Ga", "1h", 0.5, 0.5, 0.5], ["Ga", "2q", 0, 0, 0.2505]], "relaxed_in": "r²SCAN", "before_relaxation": {"source": "a calculated one from the Alexandria database", "space_group": "Pmmm", "cell": {"a": 4.78, "b": 4.781, "c": 9.549}, "sites": [["V", "2m", 0, 0.2515, 0], ["V", "2n", 0, 0.2492, 0.5], ["V", "2s", 0.5, 0, 0.1221], ["V", "2s", 0.5, 0, 0.3722], ["V", "4x", 0.2496, 0.5, 0.2501], ["Zn", "1f", 0.5, 0.5, 0], ["Ga", "1h", 0.5, 0.5, 0.5], ["Ga", "2q", 0, 0, 0.2503]]}}, "values": {"formation_energy_eV_per_atom": -0.173, "energy_above_hull_meV_per_atom": 49, "cohesive_energy_eV_per_atom": 4.3, "band_gap_eV": 0.0, "states_at_fermi_level_per_eV_per_atom": 1.02, "unenhanced_sommerfeld_coefficient_mJ_per_K2_per_mol_of_atoms": 2.4, "density_g_per_cm3": 6.83, "volume_Å3_per_atom": 13.47, "magnetic_order": "ferromagnetic", "kind_of_order_is_decided_in_this_method": true, "net_moment_μB_per_formula_unit": 7.76, "dimensions_of_bonding": 3, "is_polar": false, "nearest_neighbours_Å": {"V–V": 2.35, "V–Ga": 2.65, "V–Zn": 2.65}, "neighbours": {"V1 and V3": "10 V (2 at 2.35 to 2.38 and 8 at 2.91 to 2.92 Å), 2 Zn at 2.65 to 2.66 Å and 2 Ga at 2.66 to 2.67 Å", "V2 and V4": "10 V (2 at 2.37 to 2.42 and 8 at 2.90 to 2.93 Å) and 4 Ga at 2.65 to 2.66 Å", "V5": "10 V (2 at 2.38 to 2.39 and 8 at 2.90 to 2.92 Å), 3 Ga (1 at 2.65 and 2 at 2.66 Å) and 1 Zn at 2.67 Å", "Zn": "12 V (4 at 2.65, 4 at 2.66 and 4 at 2.67 Å) [icosahedron]", "Ga1 and Ga2": "12 V at 2.65 to 2.67 Å [icosahedron]"}, "lowest_mixture_of_other_formulas": [{"formula": "V3Ga", "space_group": "Fm-3m", "share_of_atoms": 0.594, "formation_energy_eV_per_atom": -0.278, "structure_is_from": "our own calculations"}, {"formula": "V7Ga", "space_group": "F4_132", "share_of_atoms": 0.312, "formation_energy_eV_per_atom": -0.147, "structure_is_from": "our own calculations"}, {"formula": "VZn2", "space_group": "I4/mmm", "share_of_atoms": 0.094, "formation_energy_eV_per_atom": -0.12, "structure_is_from": "Alexandria"}], "energy_above_that_mixture_meV_per_atom": 49}, "run_times": {"relaxation_and_ground_state": ["The learned potential PET-OMat, first guess at the structure, which DFT may not use (16 atoms): 8 s on 4 vCPUs (Intel Xeon).", "r²SCAN single point, 2 runs (16 atoms): 11 s (144 k-points, light settings) and 20 s (48 k-points, spin-polarised) on 4 vCPUs (AMD EPYC).", "r²SCAN single point, 11 runs (16 atoms): from 10 s (144 k-points, spin-polarised, light settings) to 32 s (448 k-points, spin-polarised) on 16 vCPUs (AMD EPYC), summing to 3.0 min.", "r²SCAN relaxation, 2 runs (16 atoms, 180 k-points): 20 s (6 steps) and 2.2 min (spin-polarised, 13 steps) on 16 vCPUs (AMD EPYC).", "r²SCAN single point, 3 runs (16 atoms, 144 k-points, spin-polarised, light settings): 2.5 to 2.7 min each on 16 vCPUs (AMD EPYC), summing to 7.6 min.", "r²SCAN single point with band energies (16 atoms, 448 k-points, bands at 195 k-points, spin-polarised): 55 s on 16 vCPUs (AMD EPYC).", "Together these used 3.8 vCPU-hours."]}}